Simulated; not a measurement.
{"formula": "SrBiFeO4", "space_group": "P2_1/m", "property": "lattice thermal conductivity", "of": {"temperature_K": 300}, "method": {"name": "harmonic phonons by finite displacements in r²SCAN+U", "program": "Our DFT code for the forces and phonopy 4.13 for the interpolation, with our own scripts for the force constants and sums", "known_error": "In our tests of r²SCAN, 11 of 136 crystals with a measured structure had an imaginary mode, and in 7 crystals whose lowest mode was at 20i to 73i cm⁻¹, VASP's lay within 9 cm⁻¹ of it."}, "notes": ["Wavevectors q are in the reciprocal axes of the conventional cell.", "The vibrations are calculated without spin–orbit coupling, which can shift them with such heavy atoms.", "The remaining notes are on the crystal's structure and ground state.", "In our tests on oxides, the gap in r²SCAN with a U missed measured ones by 0.5 eV on average, and was about as often too wide as too narrow.", "With spin–orbit coupling a gap in r²SCAN+U is usually too narrow, so it needn't be nearer the real one than the gap without.", "r²SCAN+U can choose the wrong magnetic order, or give one to a crystal that really has none."], "caution": "Some of these results are doubtful; see the notes after them.", "structure": {"cell": {"a": 6.15, "b": 5.893, "c": 7.201, "beta": 114.79}, "sites": [["Sr", "2e", 0.2186, 0.25, 0.4676], ["Bi", "2e", 0.3284, 0.25, 0.0424], ["Fe", "2e", 0.784, 0.25, 0.7933], ["O", "2e", -0.016, 0.25, 0.6635], ["O", "2e", 0.0016, 0.25, 0.0739], ["O", "4f", 0.4361, 0.504, 0.2728]], "relaxed_in": "r²SCAN+U (U = 2.5 eV on Fe)", "starting_structure": "a calculated one from the Alexandria database"}, "values": {"conductivity_W_per_m_K": null}, "ground_state": {"method": "r²SCAN+U", "program": "our DFT code", "energy_above_hull_meV_per_atom": 107, "magnetic_order": "antiferromagnetic"}, "notes_on_the_results": {"notes": ["No conductivity was calculated, since the Boltzmann equation needs every phonon to be real.", "There are imaginary modes at 6 of the 8 wavevectors that were calculated. The lowest calculated mode is 63i cm⁻¹ at q = (0, 0, 1/2). It has 54% of its kinetic energy on O and 44% on Sr, and moves the atoms mostly along b. O moves furthest. So the crystal would distort at 0 K, unless zero-point motion prevents it. Heat can make such a structure stable, which harmonic phonons can't show."]}, "run_times": {"this_property": ["Our DFT code, r²SCAN+U single point, 110 runs (spin-polarised): from 26 s (28 atoms, 48 k-points) to 4.0 min (56 atoms, 24 k-points) on 16 vCPUs (Intel Xeon), summing to 2.8 h.", "Our DFT code, PBEsol+U single point (28 atoms, 24 k-points, spin-polarised): 27 s on 4 vCPUs (Intel Xeon).", "Our DFT code, PBEsol+U single point (28 atoms, 90 k-points, spin-polarised): 16 s on 16 vCPUs (Intel Xeon).", "Our DFT code, PBEsol+U relaxation (28 atoms, 24 k-points, spin-polarised, 8 steps): 38 s on 16 vCPUs (Intel Xeon).", "Our DFT code, PBEsol+U single point with band energies, 2 runs (28 atoms, 90 k-points, spin-polarised): 27 s (bands at 19 k-points) and 82 s (bands at 76 k-points) on 16 vCPUs (Intel Xeon).", "Our DFT code, PBEsol+U DFPT permittivity and Born charges with their ground state (28 atoms, 36 k-points, further k-points of its own for the field's response, spin-polarised): 93 s on 16 vCPUs (Intel Xeon).", "phonopy, phonon spectrum and thermal properties from given force constants (14 atoms): 12 s on 4 vCPUs (Intel Xeon).", "phonopy, phonon density of states from given force constants (14 atoms): 5 s on 4 vCPUs (Intel Xeon).", "Together these used 46 vCPU-hours."]}}